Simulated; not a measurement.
{"formula": "Ba2Hf7O16", "space_group": "R-3", "property": "vacancy", "of": {"defect": "Hf vacancy", "site": ["Hf", "18f", 0.0028, 0.3672, 0.8835], "charge": 0}, "method": {"name": "r²SCAN supercell, relaxed in a fixed cell", "program": "dft", "known_error": "In 25 pure metals the vacancy's energy was 0.3 eV from the measured one on average and up to 1.1 eV off, and five vacancies other than O's in compounds with a gap were 0.2 to 1.1 eV too low; no alloy or metallic compound was checked, and of magnetic compounds only two oxides, whose O vacancies were 0.3 and 0.9 eV too high."}, "notes": ["Those differ slightly, which adds to the error of any difference between the runs, and can by itself fail a check.", "It is in a supercell of 100 atoms that repeats every 11.7 Å.", "In the compound the chemical potential of Hf is at most its element's, and wherever it is lower, the vacancy costs less by as much.", "Only the neutral defect was calculated, though in a crystal with a gap a charged one may cost less.", "An element's sites are numbered in the order in which the structure lists them.", "The values leave out spin–orbit coupling.", "The remaining notes are on the crystal's structure and ground state.", "The gap in r²SCAN is typically 20 to 30% too narrow, by our tests."], "caution": "Some of these results are doubtful; see the notes after them.", "structure": {"cell": {"a": 6.437, "c": 27.028}, "sites": [["Ba", "6c", 0, 0, 0.3339], ["Hf", "3a", 0, 0, 0], ["Hf", "18f", 0.0028, 0.3672, 0.8835], ["O", "6c", 0, 0, 0.2337], ["O", "6c", 0, 0, 0.4328], ["O", "18f", 0.0053, 0.2677, 0.9549], ["O", "18f", 0.0126, 0.285, 0.1373]], "relaxed_in": "r²SCAN", "starting_structure": "a calculated one from the Materials Project"}, "values": {"formation_energy_with_its_atom_put_in_its_element_eV": 14.8, "the_same_with_no_atom_moved_eV": 18.54, "element_as": "hcp Hf (space group P6_3/mmc)", "change_of_net_moment_muB": 2.0}, "ground_state": {"method": "r²SCAN", "program": "dft", "energy_above_hull_meV_per_atom": 46, "magnetic_order": "none"}, "notes_on_the_results": {"notes": ["Of the sites that DFT relaxed, the cheapest is Hf2.", "Relaxing moves the nearest atoms: 7 O by between 1.43 Å inwards and 0.27 Å outwards. That counts only the distance from the site, and the whole move is up to 2.30 Å. The distances that shorten by 0.4 Å or more, to under 3.6 Å, are 1 O–O from 2.83 to 1.24 Å, 1 Ba–O from 4.59 to 3.43 Å, 1 Hf–O from 4.59 to 3.47 Å, 1 Hf–O from 5.53 to 3.49 Å, 1 O–O from 3.72 to 2.42 Å, 1 O–O from 4.31 to 2.50 Å and 6 more, which may include new bonds. One further O atom moves by 0.7 Å.", "The crystal's gap in r²SCAN is 4.62 eV, and the vacancy leaves 1.0 empty states in it, about 1.4 eV above the valence band, and 1.0 empty states in it, about 1.9 eV above the valence band.", "Many real oxides, nitrides and halides trap a hole on one or two anions beside a cation's vacancy, and a functional without exact exchange tends to spread it. So such a vacancy's empty levels may lie much deeper in the gap, and nothing here shows that it is a shallow acceptor.", "A learned potential (PET-OMat) gave DFT its first guess. It also pushed the atoms around this vacancy to look for other minima, and the lowest that it reached in that way led DFT to a higher form. Ten further starting structures for DFT, on one of the sites, had a new bond or two between the vacancy's anions, or one anion moved into the empty site. Those gave no clearly lower form. Each guess in which two O had paired was also relaxed with spin on them from its first step. That gave the lowest form. Such a search can miss a still lower form. Also relaxed: Hf2 from a pushed guess, 0.34 eV higher (its largest move is O's 1.57 Å, its shortest new contact is O–O at 1.40 Å and its highest filled level lies about 0.7 eV above the valence band); Hf2 from a starting structure with an anion in the empty site, 0.40 eV higher (its largest move is O's 1.72 Å, its shortest new contact is O–O at 1.43 Å and its highest filled level lies about 0.6 eV above the valence band); Hf2 from a starting structure with an anion in the empty site, 0.67 eV higher (its largest move is O's 2.19 Å, its shortest new contact is O–O at 1.42 Å and its highest filled level lies about 0.9 eV above the valence band); Hf2 from a starting structure with bonded anions, 1.22 eV higher; Hf2 from the undistorted crystal, 1.35 eV higher; Hf2 from a starting structure with bonded anions, 1.59 eV higher; Hf2 from a starting structure with bonded anions, 1.90 eV higher; Hf2 from a starting structure with bonded anions, 1.99 eV higher; Hf2 from a starting structure with bonded anions, 1.99 eV higher; Hf2 from a starting structure with an anion in the empty site, 2.07 eV higher; Hf2 from a starting structure with an anion in the empty site, 2.78 eV higher. Part of that comparison is only on the relaxation's coarser k-points. A further site was relaxed only with that potential, which puts Hf1 higher, though it can misrank them."]}, "run_times": {"this_property": ["The learned potential PET-OMat, relaxations of a supercell with a vacancy (99 atoms, 2 defect positions): 2.0 min on 16 vCPUs (AMD EPYC).", "r²SCAN relaxation in a fixed cell, 14 runs (99 atoms, 9 k-points): from 2.4 min (12 steps) to 11 min (spin-polarised, 14 steps) on 16 vCPUs, summing to 60 min.", "r²SCAN single point, 26 runs (99 atoms): from 70 s to 3.6 min (both of those: 9 k-points, spin-polarised) on 16 vCPUs, summing to 50 min.", "r²SCAN single point, 3 runs: from 13 s (25 atoms, 36 k-points) to 6.5 min (99 atoms, 9 k-points, spin-polarised) on 4 vCPUs (Intel Xeon), summing to 7.0 min.", "r²SCAN single point, 3 runs (99 atoms, spin-polarised): from 3.0 min (16 k-points) to 4.1 min (9 k-points) on 16 vCPUs (Intel Xeon), summing to 11 min.", "r²SCAN relaxation in a fixed cell, 3 runs (9 k-points): from 99 s (100 atoms, 7 steps) to 20 min (99 atoms, spin-polarised, 11 steps) on 16 vCPUs (Intel Xeon), summing to 32 min.", "r²SCAN single point, 2 runs (99 atoms, 9 k-points, spin-polarised): 9.0 to 16 min each on 16 vCPUs (Intel Xeon).", "Together these used 48 vCPU-hours.", "Its runs, timed or not, include those on the perfect crystal, but not any shared ones behind its element's energy."]}}